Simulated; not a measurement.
{"formula": "Ca2Cu3Al5", "space_group": "Ibam", "property": "optical response and colour of a metal", "method": {"name": "r²SCAN", "program": "dft", "known_error": "In our tests on 21 metals, its reflectance near 633 nm missed the measured one by 4 percentage points in the median, but by 19 to 28 in copper, TiN and AuAl₂, and in an earlier test by 38 in VN."}, "notes": ["The spectrum is that of independent particles, without local fields or spin–orbit coupling. The free electrons' damping isn't calculated, but taken as 0.1 eV. The transitions between bands are smeared by 0.1 eV, and their lifetimes, which would smooth peaks and dips, are left out.", "A reflectance is a flat surface's at normal incidence, and the colour is that of its mirror reflection in daylight. They and ε are means over polarisations. The film is free-standing and has that mean ε, and the sunlight is AM1.5G. The sphere is far smaller than the wavelength, and a value for a range is a mean over photon energy. The dip is the lowest clear local minimum from 390 to 750 nm, and its place is only rough.", "r²SCAN puts the filled d bands of Cu too high, so any transitions from them begin too low, in a true metal by some tenths of an eV.", "The lowest plasmon is taken as the first energy at which ε₁ rises through zero with an ε₂ under 2, or under 5 if that zero is sharp. The strongest peak of energy loss can lie far higher. Over 8 eV ε₁ often grazes zero, so the plasmon can be many eV wide, and another zero could have counted. Its energy hasn't been tested against measurement."], "structure": {"cell": {"a": 10.604, "b": 11.72, "c": 5.882}, "sites": [["Ca", "8j", 0.244, 0.3671, 0], ["Cu", "4a", 0, 0, 0.25], ["Cu", "8j", 0.1277, 0.6259, 0], ["Al", "4b", 0.5, 0, 0.25], ["Al", "8g", 0, 0.248, 0.25], ["Al", "8j", 0.1426, 0.1081, 0]], "relaxed_in": "r²SCAN", "starting_structure": "a guess, made by putting other elements into a known structure and scaling its cell"}, "values": {"unscreened_plasma_energy_of_free_electrons_eV": 5.01, "least_unscreened_plasma_energy_over_polarisations_eV": 4.62, "polarisation_of_plasmon_and_onset": "along c", "lowest_plasmon_eV": 13.39, "interband_onset_eV": null, "reflectance_percent": {"450 nm": 47, "550 nm": 57, "633 nm": 68, "650 nm": 68}, "permittivity_at_633_nm": {"ε1": -11, "ε2": 12}, "dip_in_reflectance": {"wavelength_nm": 410, "reflectance_percent": 46}, "interband_ε2": {"0.5 eV": 94, "0.75 eV": 42, "1 eV": 23, "1.25 eV": 17, "1.5 eV": 16, "2 eV": 11, "3 eV": 11, "5 eV": 4.9}, "plasmonic_quality_−ε1/ε2_at_633_nm": 0.89, "colour_CIELAB": {"L*": 81, "a*": 6, "b*": 11, "C*": 12}, "sunlight_absorbed_by_an_opaque_piece_percent": 31, "daylight_through_a_10_nm_film_percent": 38, "width_of_hyperbolic_range_eV": 0.0, "absorption_of_a_small_sphere_in_water_um2_per_um3": {"400 to 700 nm": 23, "700 to 1350 nm": 4.6}, "mean_interband_ε2_from_800_to_2500_nm": 32}, "ground_state": {"method": "r²SCAN", "program": "dft", "energy_above_hull_meV_per_atom": 61, "magnetic_order": "none"}, "notes_on_the_results": {"notes": ["The free electrons' plasma energy is 5.01 eV (4.6 along a, 5.0 along b and 5.4 along c). The plasmon is given for light polarised along c, where the crystal conducts best. With the transitions between bands, the lowest plasmon lies at 13.39 eV, where that polarisation's ε₁ rises through zero and ε₂, with the free electrons' part, is 0.41.", "Up to 8 eV, the mean ε₂ of the transitions between bands has a local peak of 12 at 3.3 eV. For light polarised along c, the ε₂ of the transitions between bands is already over 1 at 0.3 eV, the lowest energy that is looked at, so no onset is given. A clear window, in which it stays under 1 just above the plasmon, is looked for only where the plasmon lies under 5 eV.", "At 633 nm, depending on the polarisation, it reflects 70% along a, 65% along b and 68% along c, a contrast of 6 points by the unrounded values.", "The absorption of a small sphere of it in water has no strong, clear peak between 0.5 and 5 eV, but rises to 105 μm² per μm³ by 5 eV. The sphere's plasmon needs ε₁ near −3.5 and a small ε₂.", "From 2.58 eV to 3.34 eV, ε₁ is negative for one polarisation and positive for another. But to count as hyperbolic it has to be larger in size than ε₂ in both, and no such range is 0.05 eV wide. Within that stretch it comes nearest at 2.72 eV, where ε is 1.2 + 9.2i along a, −3.4 + 11i along b and −3.0 + 12i along c."]}, "run_times": {"this_property": ["r²SCAN single point with independent-particle optics (20 atoms, 160 k-points, 80-point k-mesh for the optics, 222 bands, k·p interpolation between the k-points): 61 s on 16 vCPUs (Intel Xeon)."]}}